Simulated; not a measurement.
{"title": "On bare bixbyite Sc₂O₃(111), one Sc atom takes 3 OCH₃", "sort": "removal by an acid", "process": "A model of a step in thermal atomic layer etching. Materials and reagents are varied systematically, so this pair needn't be a known or workable etch.", "surface": "bare bixbyite Sc₂O₃(111). The reacting atom is one of the top Sc atoms, chosen for its low coordination. It starts with 5 O as neighbours.", "notation": "Each energy is that of its equation's right side less the left, so it's negative where energy is released. What isn't in square brackets is a gas.", "series": [{"series": "On oxides, a metal atom takes 3 OCH₃", "what_changes": "the surface", "here": "bare bixbyite Sc₂O₃(111)"}, {"series": "On the (111) face of a bixbyite oxide, a metal atom takes 3 OCH₃", "what_changes": "the compound", "here": "Sc₂O₃"}, {"series": "On bare bixbyite Sc₂O₃(111), one Sc atom takes 3 of an anionic ligand", "what_changes": "the ligand", "here": "OCH₃"}, {"series": "On bare bixbyite Sc₂O₃(111), one Sc atom takes one OCH₃ after another", "what_changes": "their number", "here": 3}, {"series": "On oxides, a metal atom takes as many OCH₃ as its valence", "what_changes": "the surface", "here": "bare bixbyite Sc₂O₃(111)"}], "method": {"slab": "The slab was cut from the crystal, at r²SCAN+rVV10's lattice, as a stoichiometric and nonpolar one whose ending the learned potential PET-MAD chose. Both its sides were relaxed in r²SCAN+rVV10 before its lowest atoms were held. For this record DFT relaxed all but the 34 held atoms of the slab's 120 (Sc₄₈O₇₂), in a periodic cell of 13.88 by 13.88 Å at 60° (1.67 nm²) that is 27.5 Å high.", "dft": "Plane-wave PAW DFT in our DFT code, with a cutoff of 570 eV (around which the plane waves fade out), the Γ point alone, Gaussian smearing of 0.02 eV and a dipole correction. Each gas is one molecule in a box, at the same cutoff. Structures were converged on r²SCAN+rVV10's own forces, to 0.03 eV/Å unless a doubt says otherwise, by our optimiser, in which a learned potential only chooses the next point. Each energy is then a single point with a search for lower electronic states, magnetic ones included. The values in HSE06-D3(BJ), rev-vdW-DF2, RPBE and ωB97M-V are such single points on r²SCAN+rVV10's structures, and not those methods' own minima or saddles. RPBE has no dispersion term, so can put a state that dispersion binds, as it does a large adsorbed molecule, far too high.", "search": "Each changed surface was searched with the potential PET-MAD-S 1.6, learned from r²SCAN without spin, with D3(BJ) added, in 480 to 768 relaxations from random starts, short hot dynamics, ligands placed anew, hops of anions and hops of protons. Only forms in which every ligand is whole and bonded to the reacting atom, and no other metal atom has moved by over 1.6 Å, were counted. Those counts include a deeper search, from new starts and with more moves of anions, for the surface with 2 OCH₃ on its Sc atom and 2 H on its O atoms, the surface with 3 OCH₃ on its Sc atom and 3 H on its O atoms and the surface without its Sc atom and with 3 H in its place. The vacancy was also searched without the limit on moves, which gained 0.1 eV at most. Molecules' shapes and spins were searched with the learned potential OrbMol-v2. DFT relaxed the lowest one or few of each, and its own lowest is given. A lower form may exist.", "crystal": "The bulk crystal is Sc₂O₃ in the space group Ia-3, relaxed in r²SCAN+rVV10, with a 3×3×3 mesh of k-points."}, "known_errors": ["This sort missed our check against whether acetylacetone etches oxide powders continuously, a little or not at all, which tests only an order. Over 9 cases, the energy of an atom's whole removal from one flat face in r²SCAN+rVV10 put 7 of 20 like pairs (35%) in the measured order, where the mark was 75% and chance gives 50%. So these energies alone don't tell which oxides an acid etches. No other acid was tested. Split afterwards, 4 of 6 pairs of one valence were right, but only 3 of the other 14. The likely reason is that these energies lack the entropy of the gas that is used up, and so favour a metal that takes more ligands.", "A search with twice the effort and another seed led DFT to a form of one of the changed surfaces over 0.1 eV lower in 11 of 46 repeated cases (by up to 1.33 eV). Those repeats were made without any deeper search. On halides, slabs with 1.5 to 2.1 times the atoms changed 12 cases' energies by 0.076 eV on average (2.1% of their mean size), and by at most 0.22. VASP, on the same structures and where it found the same total moments, changed 26 cases' energies by 0.035 eV on average (1.3% of their mean size), and by at most 0.18. A finer k-mesh changed 24 cases' energies by 0.007 eV on average (0.2% of their mean size), and by at most 0.08.", "With two or more ligands on the atom, one search alone can miss a far lower form. ", "Molecules and crystals passed our check of the changes between like cases, against measured or tabulated enthalpies, which include the vibrations that these energies lack. r²SCAN+rVV10's mean errors, with their shares of the enthalpies' mean size, were 0.17 eV (5%) for 19 sublimations of halides, 0.10 eV (9%) for 13 gaseous dimers and adducts, 0.31 eV (33%) for 9 gas reactions that each exchange two to four F for Cl (half of it from InF₃ alone) and 0.33 eV (35%) for 4 reactions that form gaseous acetylacetonates. In the first two groups its values mostly lie above the enthalpies. On r²SCAN+rVV10's structures the four shares were 4, 8, 50 and 52% in HSE06-D3(BJ); 11, 10, 39 and 46% in rev-vdW-DF2; 43, 42, 41 and 53% in RPBE; 4, 5, 35 and 24% in ωB97M-V.", "Energies are electronic ones, extrapolated to no smearing, with no zero-point, thermal or entropy terms and no spin–orbit coupling. They hold for this slab and coverage, and the slab's size wasn't varied for this case.", "These are differences between minima. No barrier was calculated, nor any decomposition of the ligands, and each gas is the one written molecule, though some would condense or form larger ones."], "values": [{"quantity": "energy to take up the last ligand from its acid", "definition": "[the surface with 2 OCH₃ on its Sc atom and 2 H on its O atoms] + CH₃OH → [the surface with 3 OCH₃ on its Sc atom and 3 H on its O atoms]", "eV": {"r²SCAN+rVV10": -1.26, "HSE06-D3(BJ)": -1.19, "rev-vdW-DF2": -1.09, "RPBE": -0.41, "ωB97M-V": -1.3}, "agreement": "The 4 methods with dispersion agree on the sign, and span 0.21 eV, or 17% of r²SCAN+rVV10's value. RPBE, without dispersion, has the same sign as r²SCAN+rVV10."}, {"quantity": "energy for the atom to leave with its ligands", "definition": "[the surface with 3 OCH₃ on its Sc atom and 3 H on its O atoms] → [the surface without its Sc atom and with 3 H in its place] + Sc(OCH₃)₃", "eV": {"r²SCAN+rVV10": 6.01, "HSE06-D3(BJ)": 6.0, "rev-vdW-DF2": 5.32, "RPBE": 3.13, "ωB97M-V": 6.3}, "agreement": "The 4 methods with dispersion agree on the sign, and span 0.98 eV, or 16% of r²SCAN+rVV10's value. RPBE, without dispersion, has the same sign as r²SCAN+rVV10."}, {"quantity": "energy of the whole removal from this site", "definition": "[the starting surface] + 3 CH₃OH → [the surface without its Sc atom and with 3 H in its place] + Sc(OCH₃)₃", "eV": {"r²SCAN+rVV10": 1.4, "HSE06-D3(BJ)": 1.57, "rev-vdW-DF2": 1.25, "RPBE": 0.98, "ωB97M-V": 1.5}, "agreement": "The 4 methods with dispersion agree on the sign, and span 0.32 eV, or 23% of r²SCAN+rVV10's value. RPBE, without dispersion, has the same sign as r²SCAN+rVV10."}, {"quantity": "energy of the whole removal from the bulk crystal", "definition": "[one Sc atom's share of the bulk crystal] + 3 CH₃OH → Sc(OCH₃)₃ + 1.5 H₂O", "eV": {"r²SCAN+rVV10": 2.77, "HSE06-D3(BJ)": 2.9, "rev-vdW-DF2": 2.41, "RPBE": 1.65, "ωB97M-V": 2.84}, "agreement": "The 4 methods with dispersion agree on the sign, and span 0.49 eV, or 18% of r²SCAN+rVV10's value. RPBE, without dispersion, has the same sign as r²SCAN+rVV10."}], "notes": ["In the search for the surface with 2 OCH₃ on its Sc atom and 2 H on its O atoms, the learned potential met a form 0.36 eV below its own lowest, in which a ligand was no longer bonded to the reacting atom, and which DFT didn't calculate. That form was passed over, so the state may be metastable.", "With 2 OCH₃, 2 of the surface's own O have changed site. That state's energy includes this, on which the methods can differ much.", "With 3 OCH₃, 3 of the surface's own O have changed site. That state's energy includes this, on which the methods can differ much."], "states": {"about": "All of these are r²SCAN+rVV10's, unless a key names another method. An atom's number is its place in the cell, and a bonded neighbour is any atom within about 1.3 times the sum of the covalent radii. A slab's gap and edges are those of the whole thin slab at its k-points, surface states and underside included, so they aren't the material's own. Where a molecule has no bound empty level, its LUMO is a state of its box. The dipole is the whole cell's, and is positive where its positive end is on top. Numbers differ from state to state. Positions are those of the reacting atom, its ligands and their bonded neighbours, or of the atoms around a vacancy, with the vacuum along +z.", "each": [{"state": "the starting surface", "formula": "Sc₄₈O₇₂", "bonded_neighbours_Å": {"Sc23": "O100 2.03, O74 2.04, O104 2.08, O101 2.09, O83 2.23"}, "bonds_that_tie_it_to_the_surface_Å": {"Sc23": [2.03, 2.04, 2.08, 2.09, 2.23]}, "bader_charges_e": {"Sc23": 2.08}, "gap_eV": {"r²SCAN+rVV10": 4.13, "HSE06-D3(BJ)": 5.11}, "band_edges_from_the_vacuum_eV": {"r²SCAN+rVV10": {"highest_filled": -6.4, "lowest_empty": -2.27}, "HSE06-D3(BJ)": {"highest_filled": -7.08, "lowest_empty": -1.97}}, "dipole_e_Å": 0.0, "positions_Å": "Sc23 18.87 11.12 12.78; O74 19.23 11.01 10.78; O83 17.01 12.08 12.01; O100 17.41 9.79 13.26; O101 19.23 13.15 13.15; O104 20.63 10.08 13.15"}, {"state": "the surface with 2 OCH₃ on its Sc atom and 2 H on its O atoms", "formula": "Sc₄₈C₂H₈O₇₄", "other_starts_relaxed_by_dft_lie_higher_by_eV": [1.89, 1.91, 1.93, 1.95], "bonded_neighbours_Å": {"Sc23": "O101 1.97, O74 1.98, O83 2.03, O121 2.19, O126 2.27", "H131": "O104 0.96", "H132": "O100 0.96"}, "bonds_that_tie_it_to_the_surface_Å": {"Sc23": [1.97, 1.98, 2.03]}, "ligands'_bonds_to_metal_atoms_Å": ["OCH₃: O121–Sc20 2.30, O121–Sc22 2.29, O121–Sc23 2.19", "OCH₃: O126–Sc23 2.27, O126–Sc37 2.40, O126–Sc43 2.22"], "rise_from_its_starting_place_Å": -0.07, "bader_charges_e": {"Sc23": 2.06, "O121": -1.29, "O126": -1.28, "sum over the ligands": -1.54}, "gap_eV": {"r²SCAN+rVV10": 4.16, "HSE06-D3(BJ)": 5.12}, "dipole_e_Å": 0.53}, {"state": "the surface with 3 OCH₃ on its Sc atom and 3 H on its O atoms", "formula": "Sc₄₈C₃H₁₂O₇₅", "other_starts_relaxed_by_dft_lie_higher_by_eV": [0.47, 1.51, 1.68], "bonded_neighbours_Å": {"Sc23": "O74 1.94, O83 2.00, O128 2.12, O134 2.13, O121 2.24", "H126": "O104 0.96", "H127": "O100 0.96", "H133": "O101 0.96"}, "bonds_that_tie_it_to_the_surface_Å": {"Sc23": [1.94, 2.0]}, "ligands'_bonds_to_metal_atoms_Å": ["OCH₃: O121–Sc23 2.24, O121–Sc37 2.47, O121–Sc43 2.25", "OCH₃: O128–Sc20 2.31, O128–Sc22 2.32, O128–Sc23 2.12", "OCH₃: O134–Sc23 2.13, O134–Sc27 2.40, O134–Sc33 2.32"], "rise_from_its_starting_place_Å": -0.07, "bader_charges_e": {"Sc23": 2.08, "O121": -1.28, "O128": -1.28, "O134": -1.28, "sum over the ligands": -2.29}, "gap_eV": {"r²SCAN+rVV10": 4.23, "HSE06-D3(BJ)": 5.18}, "band_edges_from_the_vacuum_eV": {"r²SCAN+rVV10": {"highest_filled": -5.61, "lowest_empty": -1.39}, "HSE06-D3(BJ)": {"highest_filled": -6.29, "lowest_empty": -1.11}}, "dipole_e_Å": 0.75, "positions_Å": "Sc20 17.08 7.80 12.49; Sc22 15.50 10.83 12.87; Sc23 18.81 11.15 12.71; Sc27 17.11 13.99 12.67; Sc33 21.11 14.26 12.69; Sc37 20.98 7.85 12.66; Sc43 22.69 10.87 12.72; O74 19.36 10.94 10.86; O83 17.14 11.91 11.91; O100 16.11 12.63 14.08; O101 23.77 15.86 14.03; O104 22.63 7.50 14.04; O121 20.69 10.17 13.45; C122 20.85 10.16 14.87; H123 20.69 9.16 15.28; H124 21.86 10.47 15.17; H125 20.15 10.85 15.36; H126 22.64 7.14 14.94; H127 15.72 12.87 14.93; O128 17.44 9.80 13.60; C129 17.49 9.50 15.00; H130 16.53 9.09 15.32; H131 18.27 8.75 15.20; H132 17.69 10.41 15.58; H133 23.94 15.91 14.97; O134 19.22 13.12 13.40; C135 19.28 13.42 14.81; H136 19.00 14.47 14.97; H137 18.61 12.78 15.38; H138 20.30 13.28 15.18"}, {"state": "CH₃OH", "formula": "CH₄O", "bonded_neighbours_Å": {"H1": "O2 0.96"}, "bader_charges_e": {"H1": 0.56, "O2": -1.11}}, {"state": "the surface without its Sc atom and with 3 H in its place", "formula": "Sc₄₇H₃O₇₂", "other_starts_relaxed_by_dft_lie_higher_by_eV": [0.06, 0.16], "bonded_neighbours_Å": {"H120": "O99 0.96", "H121": "O100 0.97", "H122": "O103 0.96", "O73": "Sc43 2.01, Sc21 2.04, Sc27 2.10", "O100": "H121 0.97, Sc32 2.12, Sc26 2.12", "O82": "Sc26 2.05, Sc27 2.06, Sc22 2.06", "O99": "H120 0.96, Sc22 2.09, Sc20 2.14", "O103": "H122 0.96, Sc42 2.11, Sc36 2.13"}, "gap_eV": {"r²SCAN+rVV10": 4.08, "HSE06-D3(BJ)": 5.05}, "dipole_e_Å": 0.23, "positions_Å": "O73 19.26 11.00 10.71; O82 16.88 12.12 12.04; O99 17.07 9.59 13.70; O100 19.22 13.31 13.21; O103 20.94 9.84 13.58; H120 17.29 9.48 14.62; H121 19.14 12.40 12.90; H122 20.18 10.25 14.00"}, {"state": "Sc(OCH₃)₃", "formula": "ScC₃H₉O₃", "bonded_neighbours_Å": {"Sc1": "O12 1.88, O7 1.88, O2 1.88"}, "bader_charges_e": {"Sc1": 2.06, "O2": -1.28, "O7": -1.27, "O12": -1.28}, "homo_lumo_gap_eV": {"r²SCAN+rVV10": 4.1, "HSE06-D3(BJ)": 5.09}, "positions_Å": "Sc1 9.97 8.54 9.38; O2 8.43 7.69 10.05; C3 7.26 7.10 10.52; H4 7.12 6.11 10.06; H5 7.31 6.96 11.61; H6 6.38 7.71 10.29; O7 9.81 10.00 8.22; C8 9.72 11.08 7.35; H9 9.27 10.79 6.40; H10 9.11 11.88 7.78; H11 10.71 11.50 7.13; O12 11.67 7.93 9.90; C13 12.92 7.47 10.29; H14 12.86 6.93 11.24; H15 13.62 8.30 10.42; H16 13.34 6.79 9.54"}, {"state": "H₂O", "formula": "H₂O", "bonded_neighbours_Å": {"H1": "O2 0.96"}, "bader_charges_e": {"H1": 0.57, "O2": -1.14}}]}, "run_times": ["r²SCAN+rVV10 relaxation in our DFT code, with the learned potential PET-MAD choosing the steps, 18 runs (120 to 138 atoms): 40 to 235 s each on 16 vCPUs (AMD EPYC, AMD EPYC 9755, Intel Xeon 6975P-C).", "r²SCAN+rVV10 single point in our DFT code, with a search for lower electronic states, 18 runs (120 to 138 atoms): 89 to 321 s each on 16 vCPUs (AMD EPYC, AMD EPYC 9755, Intel Xeon Platinum 8488C).", "search for low forms with the learned potential PET-MAD and D3(BJ), 9 runs (122 to 138 atoms): 1,750 to 6,312 s each on 16 vCPUs (AMD EPYC, Intel Xeon).", "search for low forms with the learned potential PET-MAD and D3(BJ) (120 atoms): 2,030 s on 32 vCPUs (Intel Xeon).", "rev-vdW-DF2 single point in our DFT code, with a search for lower electronic states, 5 runs (120 to 138 atoms): 44 to 129 s each on 16 vCPUs (AMD EPYC, AMD EPYC 9755, Intel Xeon).", "RPBE single point in our DFT code, with a search for lower electronic states, 5 runs (120 to 138 atoms): 34 to 83 s each on 16 vCPUs (AMD EPYC, Intel Xeon 6975P-C).", "HSE06-D3(BJ) single point in our DFT code, with a search for lower electronic states (120 atoms): 22 s on one H200.", "ωB97M-V single point in our DFT code, with a search for lower electronic states, 3 runs (120 to 122 atoms): 44 to 60 s each on one H200.", "HSE06-D3(BJ) single point in our DFT code, with a search for lower electronic states, 4 runs (122 to 138 atoms): 22 to 24 s each on one H100.", "ωB97M-V single point in our DFT code, with a search for lower electronic states, 2 runs (132 to 138 atoms): 57 to 58 s each on one H100.", "search for a molecule's low forms with the learned potential OrbMol-v2, 3 runs (3 to 16 atoms): 8 to 52 s each on 8 vCPUs (AMD EPYC, Intel Xeon).", "r²SCAN+rVV10 relaxation of a molecule in our DFT code, with the learned potential OrbMol-v2 choosing the steps, 3 runs (3 to 16 atoms): 14 to 37 s each on 16 vCPUs (AMD EPYC).", "r²SCAN+rVV10 single point of a molecule in our DFT code, with a search for lower electronic states, 2 runs (3 to 6 atoms): 32 to 38 s each on 8 vCPUs (AMD EPYC).", "rev-vdW-DF2 single point of a molecule in our DFT code, with a search for lower electronic states, 2 runs (3 to 6 atoms): 18 to 20 s each on 8 vCPUs (AMD EPYC).", "RPBE single point of a molecule in our DFT code, with a search for lower electronic states, 2 runs (3 to 6 atoms): 11 to 15 s each on 8 vCPUs (AMD EPYC).", "HSE06-D3(BJ) single point of a molecule in our DFT code, with a search for lower electronic states, 2 runs (3 to 6 atoms): 20 to 24 s each on 8 vCPUs (AMD EPYC).", "ωB97M-V single point of a molecule in our DFT code, with a search for lower electronic states, 2 runs (3 to 6 atoms): 66 to 80 s each on 8 vCPUs (AMD EPYC).", "r²SCAN+rVV10 single point of a molecule in our DFT code, with a search for lower electronic states (16 atoms): 54 s on 16 vCPUs (AMD EPYC).", "rev-vdW-DF2 single point of a molecule in our DFT code, with a search for lower electronic states (16 atoms): 76 s on 16 vCPUs (Intel Xeon).", "RPBE single point of a molecule in our DFT code, with a search for lower electronic states (16 atoms): 47 s on 16 vCPUs (Intel Xeon).", "HSE06-D3(BJ) single point of a molecule in our DFT code, with a search for lower electronic states (16 atoms): 59 s on 16 vCPUs (AMD EPYC).", "ωB97M-V single point of a molecule in our DFT code, with a search for lower electronic states (16 atoms): 359 s on 16 vCPUs (Intel Xeon).", "r²SCAN+rVV10 single point of the bulk crystal in our DFT code, with a search for lower electronic states (40 atoms): 22 s on 16 vCPUs (AMD EPYC).", "rev-vdW-DF2 single point of the bulk crystal in our DFT code, with a search for lower electronic states (40 atoms): 17 s on 16 vCPUs (AMD EPYC).", "RPBE single point of the bulk crystal in our DFT code, with a search for lower electronic states (40 atoms): 10 s on 16 vCPUs (AMD EPYC).", "HSE06-D3(BJ) single point of the bulk crystal in our DFT code, with a search for lower electronic states (40 atoms): 30 s on one H200.", "ωB97M-V single point of the bulk crystal in our DFT code, with a search for lower electronic states (40 atoms): 59 s on one H100."]}